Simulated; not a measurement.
{"material": "amorphous As₄₅Te₂₉Se₂₆", "nominal_atomic_percent": {"As": 45.0, "Se": 26.0, "Te": 29.0}, "how_its_cells_were_made": "A learned potential (a NEP) cooled 6 melts of about 99 atoms (starting temperature 1200 K) at 0.7 K/ps, under 0.3 GPa, and another, PET-MAD, annealed them. VASP, in r²SCAN+rVV10 without spin, then relaxed each glass's atoms and volume at 0 K. The melts were cooled under a load, which was chosen to bring six trial glasses near their measured densities. So fast a quench leaves more disorder than a real glass has, and the composition may really crystallise or unmix.", "cell": "Number 2 of 6. One cell's values scatter about the glass's.", "atoms_in_the_cell": {"As": 44, "Se": 26, "Te": 29}, "structure": {"method": "A learned potential's quench, last relaxed in r²SCAN+rVV10 by our DFT code.", "cubic_cell_side_angstrom": 14.564, "positions_angstrom": {"As": [[12.78, 5.04, 6.17], [10.87, 0.75, 6.52], [2.07, 1.71, 8.75], [11.98, 12.47, 14.01], [3.06, 1.84, 3.53], [2.39, 4.65, 4.85], [13.66, 5.04, 3.85], [14.48, 11.94, 5.43], [9.31, 10.55, 11.81], [6.5, 7.14, 7.37], [13.86, 13.83, 2.55], [4.03, 13.28, 0.33], [11.64, 6.78, 1.35], [1.73, 8.59, 8.19], [6.33, 0.64, 5.07], [5.26, 4.15, 8.69], [14.23, 9.93, 12.29], [5.67, 0.0, 13.55], [1.64, 10.55, 0.81], [10.09, 8.17, 11.65], [12.63, 3.7, 14.19], [12.38, 10.62, 1.05], [4.64, 7.65, 5.78], [12.9, 0.67, 9.72], [6.38, 5.36, 10.61], [9.66, 5.63, 0.17], [1.97, 5.2, 10.09], [6.55, 5.84, 3.96], [10.38, 13.59, 9.42], [5.78, 0.8, 9.31], [13.8, 11.21, 8.68], [5.79, 5.15, 14.14], [3.94, 1.9, 13.33], [8.58, 13.47, 0.91], [8.99, 7.57, 9.53], [7.18, 12.9, 5.46], [9.45, 8.3, 3.06], [8.3, 1.47, 3.69], [4.85, 0.14, 3.12], [11.28, 5.15, 3.18], [14.05, 4.97, 9.7], [2.62, 8.41, 3.67], [4.1, 2.46, 10.09], [4.44, 0.03, 7.39]], "Se": [[2.88, 6.2, 6.58], [13.44, 7.1, 5.08], [0.19, 4.46, 7.42], [11.68, 2.24, 8.3], [7.0, 2.56, 8.15], [9.68, 2.52, 5.42], [1.48, 8.98, 13.57], [1.6, 10.77, 9.22], [5.57, 12.48, 7.27], [2.39, 7.57, 10.32], [8.93, 14.33, 7.67], [13.53, 10.02, 6.6], [10.79, 4.56, 12.93], [4.34, 3.21, 5.04], [3.84, 9.43, 7.23], [12.26, 14.42, 0.86], [2.65, 13.95, 8.91], [7.12, 8.04, 2.81], [12.55, 12.49, 4.11], [13.56, 5.78, 0.33], [3.91, 6.37, 13.23], [13.85, 13.28, 7.4], [6.52, 3.69, 12.35], [12.31, 9.28, 13.59], [7.68, 4.26, 2.75], [7.87, 5.77, 6.02]], "Te": [[5.71, 11.27, 3.77], [9.76, 10.42, 1.43], [8.79, 4.99, 9.71], [6.59, 11.67, 1.07], [11.24, 7.56, 8.16], [2.92, 6.03, 2.65], [7.31, 9.62, 6.6], [11.75, 1.03, 12.08], [4.77, 10.04, 12.12], [7.28, 1.19, 0.74], [6.96, 10.67, 10.55], [14.44, 12.44, 13.07], [1.98, 4.79, 12.71], [3.33, 12.79, 4.06], [1.41, 0.63, 5.25], [9.21, 14.52, 11.53], [0.51, 1.86, 10.88], [10.26, 10.97, 9.41], [9.47, 13.63, 3.38], [9.75, 9.34, 5.52], [13.79, 1.62, 3.74], [0.29, 9.34, 2.78], [4.53, 3.28, 0.92], [3.87, 9.25, 1.5], [3.46, 12.45, 12.42], [11.29, 2.91, 1.82], [2.06, 0.56, 0.09], [13.48, 7.56, 9.8], [8.3, 7.44, 13.37]]}}, "density": {"method": "The volume that VASP's r²SCAN+rVV10 gave after the learned potential's quench.", "known_error": "It was about 4% under the measured density in 32 chalcogenide glasses and films.", "g_per_cm3": 4.86}, "thermal_conductivity": {"method": "Calculated by the harmonic theory of Allen and Feldman, in r²SCAN+rVV10 without spin, by our plane-wave PAW DFT code. That relaxed the cell's atoms again at its volume, to 0.003 eV/Å, and found its force constants by perturbation theory, at 300 eV and Γ. They were interpolated to 4×4×4 wavevectors, with the long-ranged forces of the Born charges. A mode's diffusivity sums its couplings to the others by the heat flux, and we gave that sum's delta function a Gaussian's standard deviation of 0.34 meV, which is four spacings of the lower half of the modes. The modes have Bose–Einstein statistics, and the structure is frozen at every temperature. Anharmonicity, the long free paths of sound waves, any electrons' heat and a film's interfaces are left out.", "known_error": "It usually reads low, and it failed its check on changes. For about 35 chalcogenide glasses and films at room temperature, it gave a median of about 0.75 of the measured value, and 0.6 to 1.15 for eight in ten. Most bulk selenides read about 0.7, as did Ge₂Sb₂Te₅, the best-measured film, while one laboratory's films and two Te-rich glasses mostly read high. It followed the changes among bulk Ge–Ga–Se glasses, but among like tellurides it did worse than assuming none. Other temperatures are unchecked, and many such glasses soften or crystallise below 600 K.", "at_300_k_w_per_m_k": 0.132, "along_x_y_and_z_at_300_k_w_per_m_k": [0.135, 0.146, 0.114], "by_temperature_w_per_m_k": {"100 K": 0.123, "150 K": 0.128, "200 K": 0.13, "250 K": 0.131, "300 K": 0.132, "400 K": 0.132, "500 K": 0.132, "600 K": 0.133}}, "dielectric_response": {"method": "Perturbation theory in r²SCAN+rVV10 by our DFT code, on one shifted k-point, with the ions' part from the harmonic modes at Γ. One soft mode can dominate that part in a cell.", "known_error": "These weren't checked against measurements, and defect levels in a quenched cell's gap can inflate them. In 99 chalcogenide cells the electronic constant was a median 6% above that of a method in VASP, and the static one 9%.", "electronic_dielectric_constant": 11.6, "static_dielectric_constant": 16.0, "mean_born_charges_e": {"As": 1.15, "Se": -1.33, "Te": -0.55}}, "run_times": ["r²SCAN+rVV10 relaxation, perturbation theory with a field and Allen–Feldman sums in our DFT code (99 atoms): 1,119 s on 16 vCPUs (AMD EPYC)."]}